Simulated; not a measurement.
{"formula": "Cs3Pb2Cl7", "space_group": "I4/mmm", "property": "orbital make-up of the electronic states", "method": {"name": "r²SCAN+rVV10, with Löwdin's projections of the states", "program": "our DFT code", "known_error": "In our tests on 61 crystals, our DFT code and VASP agreed within 0.05 eV on a centre and 1 point on a share nine times in ten, but another choice of orbitals often changes a share by 10 to 60% of itself, and typically moves a centre by 0.1 eV, or by 0.3 for an early metal's d and 0.7 for a metal's p."}, "notes": ["Our DFT code projects the states on free atoms' orbitals, made orthogonal by Löwdin's method, and our own script averages over energy, so counts and shares are approximate.", "A shell's centre is the mean energy of the middle 80% of its filled states, over all its element's atoms, and its marks are the means around their 10% and 90% points. Its count includes its share of the bonds, so a formally empty shell has one too.", "Energies are from the valence-band top, and states are counted down to −17 eV. A shell may have gaps between its marks, so its centre is a mean and needn't be a level. Weight in a distant band can pull a mark far out, and the centre too.", "The shares of the highest filled and the lowest empty state are means over any states that are degenerate with them. Those within 0.3 eV can differ, since a flatter band nearby can outweigh that state.", "The rest of the states lies in shells that aren't named, such as most elements' outer s, or in no orbital, as between the atoms. Most metals' empty p shells aren't projected on, so their neighbours' counts and shares take in part of that weight.", "The empty d shell of Cs isn't projected on, so the other atoms' shares take in part of that weight.", "These states are calculated without spin–orbit coupling, which would split Cs 5p and Pb 6p.", "The remaining notes are on the crystal's structure and ground state.", "Without spin–orbit coupling, the gap in r²SCAN+rVV10 of a halide of Tl or Pb is typically about 10% too narrow.", "With spin–orbit coupling a gap in r²SCAN+rVV10 is usually too narrow, so it needn't be nearer the real one than the gap without."], "structure": {"cell": {"a": 5.61, "c": 28.218}, "sites": [["Cs", "2a", 0, 0, 0], ["Cs", "4e", 0, 0, 0.18], ["Pb", "4e", 0, 0, 0.399], ["Cl", "2b", 0, 0, 0.5], ["Cl", "4e", 0, 0, 0.2992], ["Cl", "8g", 0, 0.5, 0.0954]], "relaxed_in": "r²SCAN+rVV10", "starting_structure": "a calculated one from the Alexandria database"}, "values": {"filled_shells": {"Cs 5p": {"electrons_per_atom": 6.0, "centre_eV": -7.89, "lower_mark_eV": -8.0, "upper_mark_eV": -7.8}, "Pb 6s": {"electrons_per_atom": 1.9, "centre_eV": -6.57, "lower_mark_eV": -9.3, "upper_mark_eV": -1.0}, "Pb 6p": {"electrons_per_atom": 1.3, "centre_eV": null, "lower_mark_eV": null, "upper_mark_eV": -2.5}, "Cl 3p": {"electrons_per_atom": 5.6, "centre_eV": -2.61, "lower_mark_eV": -4.1, "upper_mark_eV": -1.8}}, "shares_within_0.3_eV_of_the_valence_band_top_percent": {"Cl 3p": 64, "Pb 6s": 30, "Pb 6p": 4, "the rest": 2}, "shares_within_0.3_eV_of_the_conduction_band_bottom_percent": {"Pb 6p": 81, "Cl 3p": 3, "the rest": 15}, "shares_of_the_highest_filled_state_percent": {"Cl 3p": 66, "Pb 6s": 32, "Pb 6p": 1, "the rest": 1}, "shares_of_the_lowest_empty_state_percent": {"Pb 6p": 82, "Cl 3p": 1, "the rest": 16}}, "ground_state": {"method": "r²SCAN+rVV10", "program": "our DFT code", "energy_above_hull_meV_per_atom": 25, "magnetic_order": "none"}, "notes_on_the_results": {"notes": ["Part of Pb 6p lies far down, among the s bands, which pull its lower mark down to −15.1 eV, and can pull its centre too, which comes out at −5.73 eV, so neither is given as a value.", "The highest energy at which Cs 5p holds most of the states is −7.71 eV, with no empty range between that and the next filled states."]}, "run_times": {"this_property": ["Our DFT code, r²SCAN+rVV10 single point with density of states (12 atoms, 5×5×5 k-mesh, 10×10×10 k-mesh for the density of states): 33 s on 16 vCPUs (Intel Xeon)."]}}